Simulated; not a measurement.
{"formula": "RbCoTiTe3", "space_group": "P2_1/m", "property": "Bader charges", "method": {"name": "r²SCAN+rVV10, with Bader's analysis of the density", "program": "our DFT code", "known_error": "In our tests on over 100 crystals, our DFT code's and VASP's mean charges of an element differed by 0.01 e in the median, and by about 0.3 e at most, in perchlorates, where our DFT code's match a calculation with all the electrons."}, "notes": ["Sites are numbered by element in the order of the structure's list, and are given only where an element's atoms differ by 0.05 e or more.", "A Bader charge is not an oxidation state: in a salt it's usually smaller, and in an alloy it also counts how the atoms share the space.", "Our own script averages the atoms' charges, and gives any maximum of the density on a bond between two like atoms of a non-metal or metalloid to those atoms.", "The values leave out spin–orbit coupling.", "The remaining notes are on the crystal's structure and ground state.", "The ground state's band edges weren't searched for again with spin–orbit coupling, so its gap with that may be too wide. The ground state's two gaps alone don't show whether spin–orbit coupling has inverted the bands.", "r²SCAN's large moments can open a gap in a chalcogenide or pnictide of Fe, Co or Ni that is really a metal, as FeSe is, though a real gap may also be over twice as wide.", "r²SCAN+rVV10 can choose the wrong magnetic order, or give one to a crystal that really has none.", "r²SCAN puts the magnetic metals Cr, Fe and Co too low in energy beside many of their compounds, so this crystal's energy above the hull may be too high."], "caution": "The crystal's structure or ground state is in some doubt; see the notes after the results.", "structure": {"cell": {"a": 9.361, "b": 3.973, "c": 10.63, "beta": 117.47}, "sites": [["Rb", "2e", 0.0136, 0.25, 0.2636], ["Co", "2e", 0.5228, 0.25, 0.6017], ["Ti", "2e", 0.4684, 0.25, 0.1706], ["Te", "2e", 0.3402, 0.25, 0.8688], ["Te", "2e", 0.6797, 0.25, 0.4493], ["Te", "2e", 0.7519, 0.25, 0.8586]], "relaxed_in": "r²SCAN+rVV10", "starting_structure": "a calculated one from the Alexandria database"}, "values": {"mean_charges_e": {"Rb": 0.78, "Co": 0.29, "Ti": 1.51, "Te": -0.86}, "charges_of_unlike_sites_e": {"Te1": -0.92, "Te2": -0.76, "Te3": -0.9}, "mean_basin_volumes_Å3": {"Rb": 28.8, "Co": 14.9, "Ti": 11.0, "Te": 40.0}}, "ground_state": {"method": "r²SCAN+rVV10", "program": "our DFT code", "energy_above_hull_meV_per_atom": 34, "magnetic_order": "antiferromagnetic"}, "notes_on_the_results": {"notes": ["The remaining notes are on the crystal's structure and ground state.", "In its magnetic order, a distortion shifts atoms by up to 0.02 Å, which is averaged out in the structure that is given."]}, "run_times": {"this_property": ["Our DFT code, r²SCAN+rVV10 single point with Bader charges (24 atoms, 160 k-points, spin-polarised): 9.0 min on 16 vCPUs (Intel Xeon)."]}}